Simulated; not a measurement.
{"material": "amorphous La₂Si₂O₇", "defect": "electrons trapped by the film itself, singly and as a closed-shell pair", "method": "These results are calculated by density functional theory, in the hybrid HSE06 unless a key names another functional. The film is modelled by 6 periodic cells, with no surface, which were chosen from 8 for a low energy, a wide gap and few dangling bonds. First the learned potential PET-MAD-S 1.6 quenched them from the melt at about 70 K/ps, with springs to keep hot anions from pairing. r²SCAN then aged each by keeping whichever of over 100 local disturbances lowered it, and r²SCAN+rVV10 relaxed it to zero stress. Plain r²SCAN then relaxed its atoms once more. Each site is one cell, with the deepest trap that was found in it at each charge. A pair can lie elsewhere than a single carrier, or switch several bonds, so U needn't be one trap's. Our plane-wave PAW DFT code relaxed each charge at fixed volume and spin, first in r²SCAN (500 eV) from distorted starts and from the neighbouring charges' structures, and then in HSE06 (450 eV) from the best of those, at Γ. Spin–orbit coupling and zero-point motion are left out. Charged cells have Kumagai and Oba's correction, and vertical levels that of Gake et al., both in our own code, with the film's dielectric constants from perturbation theory in r²SCAN, at Γ in one to three of its cells.", "known_error": "In our tests, mostly on vacancies, H and main-group guests in oxides and nitrides, a site's thermodynamic level in HSE06 moved by 0.05 eV in VASP at the same structures (root mean square), by 0.2 in a cell four times as large, and by 0.2 with 60% more starts, which moved a mean of six sites by 0.1. Most hardly moved, and a few by 1 eV or more. Those starts moved HSE06's vertical levels by 0.4 eV, and formation energies in both HSE06 and r²SCAN by 0.2, apart from two sites in Si₃N₄. Where we compared them, HSE06's gaps of such cells lay from about 1.5 eV under measured ones (SiO₂ and AlN) to about 1 over (Nb₂O₅), so whether a level near an edge is in a real film's gap isn't settled.", "check_against_measurements": "In HSE06, eleven vertical levels in amorphous oxides were 0.9 eV from measured absorption, photoemission and detrapping energies (root mean square), which misses our bar of 0.6, though an absorption also has the attraction that these leave out. The error in a change was 1.2 eV, against 2.1 for predicting none. HSE06's thermodynamic levels in two silicate glasses failed against redox potentials in melts: under 80% of pairs were in order, and changes were worse than predicting none. A melt compensates each charge and these cells don't, and the errors follow the defect's charge, by about 1 eV for each unit.", "definitions": "A level is the Fermi level at which two relaxed charges are equal in energy, whatever barrier lies between them. A vertical level keeps the atoms of its first charge, and has no attraction between electron and hole. Each method's edges are its own highest filled and lowest empty levels of the same cell with nothing added. They can be tail states, and they and the film's own traps can lie on the miscoordinated atoms that a fast quench leaves. U is the level at which a charge gains an electron less that at which it loses one. A carrier counts as spread if under about half of it lies in a sphere of 15 atoms' volume. So small a cell can't hold a shallow, hydrogen-like state. A state with no unpaired electron is spin-restricted. Each method has its own state of each charge, which is the lowest that it found, except that one with a spread carrier has to be 0.7 eV lower to count. Charges that weren't tried can be lower, as the film itself can trap further carriers. A bond is any contact within 0.45 Å of the covalent radii's sum that no third atom bridges at over 80°. An atom's spin or share is that in its Voronoi cell.", "charges_tried": ["0", "−1", "−2"], "site": "4 of 6", "the_host_cells_atoms_by_number_of_bonds_in_r2scan": {"La": {"7": 9, "8": 11}, "O": {"2": 6, "3": 37, "4": 27}, "Si": {"4": 20}}, "structure_before_relaxing_made_from_the_r2scan_host": {"lattice_angstrom": [[11.594, 0.433, 0.045], [0.423, 11.785, 0.27], [0.039, 0.266, 11.547]], "positions_angstrom": {"La1": [11.69, 1.93, 10.13], "La2": [5.4, 6.69, 3.81], "La3": [5.54, 3.78, 9.03], "La4": [1.68, 7.11, 2.46], "La5": [2.42, 5.55, 10.55], "La6": [10.77, 10.12, 4.49], "La7": [8.14, 5.8, 6.64], "La8": [7.86, 1.91, 0.59], "La9": [6.94, 9.87, 1.71], "La10": [2.31, 8.51, 5.87], "La11": [8.22, 9.17, 9.61], "La12": [11.23, 7.42, 8.13], "La13": [4.3, 11.31, -0.35], "La14": [8.88, 5.69, 10.52], "La15": [5.72, 9.76, 6.34], "La16": [11.24, 1.86, 6.17], "La17": [9.52, 6.13, 2.95], "La18": [7.69, 0.69, 6.08], "La19": [2.5, 3.75, 3.77], "La20": [3.79, 1.37, 6.9], "O21": [11.83, 5.57, 4.06], "O22": [1.17, 5.06, 8.59], "O23": [5.04, 6.18, 0.65], "O24": [7.42, 1.89, 9.53], "O25": [5.51, 12.78, 9.32], "O26": [6.96, 2.61, 4.5], "O27": [6.04, 2.8, 6.89], "O28": [5.96, 5.86, 8.06], "O29": [0.39, 9.15, 11.38], "O30": [3.55, 8.46, 3.29], "O31": [6.94, 7.68, 5.48], "O32": [5.33, 1.5, 0.43], "O33": [8.02, 8.3, 3.1], "O34": [1.81, 0.94, 11.66], "O35": [9.4, 1.95, 4.73], "O36": [0.67, 3.67, 10.91], "O37": [2.05, 1.39, 5.09], "O38": [5.17, 3.83, 1.8], "O39": [0.91, 8.43, 4.11], "O40": [6.08, 4.99, 5.26], "O41": [8.93, 7.01, 8.53], "O42": [1.37, 4.0, 6.07], "O43": [10.89, 7.77, 1.8], "O44": [10.59, 5.49, 6.58], "O45": [0.71, 11.15, 8.43], "O46": [10.34, 11.55, 6.72], "O47": [8.82, 4.54, 4.57], "O48": [3.11, 2.29, 1.72], "O49": [8.54, 3.02, 2.39], "O50": [0.53, 2.5, 1.81], "O51": [6.31, 8.57, 8.31], "O52": [4.29, 7.69, 7.0], "O53": [1.46, 4.9, 1.29], "O54": [5.73, 9.53, 3.85], "O55": [9.49, 2.04, 7.83], "O56": [4.49, 10.74, 1.95], "O57": [4.0, 3.8, 10.99], "O58": [3.32, 5.77, 3.69], "O59": [3.26, 3.56, 8.01], "O60": [9.45, 9.68, 0.51], "O61": [6.91, 4.52, 11.41], "O62": [11.02, 10.83, 2.35], "O63": [8.01, 4.22, 8.55], "O64": [0.96, 11.17, 5.2], "O65": [8.16, 10.04, 5.28], "O66": [7.0, 11.34, 10.95], "O67": [2.44, 0.51, 9.03], "O68": [9.53, 3.19, 10.31], "O69": [7.12, 7.39, 10.9], "O70": [3.52, 10.73, 4.56], "O71": [10.12, 7.74, 10.82], "O72": [5.87, 11.94, 6.24], "O73": [5.31, 8.88, 0.04], "O74": [7.66, 11.35, 8.43], "O75": [1.63, 0.33, 2.7], "O76": [1.45, 7.59, 9.46], "O77": [4.32, 2.97, 4.97], "O78": [2.56, 7.76, 11.76], "O79": [3.18, 10.48, 7.41], "O80": [0.26, 9.03, 6.87], "O81": [9.88, 0.77, 11.46], "O82": [1.09, 6.57, 6.18], "O83": [2.54, 9.91, 10.04], "O84": [10.27, 9.83, 8.85], "O85": [8.49, 11.58, 1.96], "O86": [7.05, 5.7, 2.22], "O87": [4.61, 7.21, 9.77], "O88": [10.37, 4.9, 1.03], "O89": [0.79, 2.45, 7.99], "O90": [9.53, 7.72, 5.08], "Si91": [0.27, 3.86, 0.87], "Si92": [10.62, 8.49, 0.39], "Si93": [7.01, 12.23, 9.6], "Si94": [9.93, 11.14, 1.26], "Si95": [1.67, 3.8, 7.73], "Si96": [8.14, 8.49, 4.73], "Si97": [11.13, 10.62, 7.77], "Si98": [1.75, 8.6, 10.66], "Si99": [2.35, 10.9, 8.71], "Si100": [4.25, 9.9, 3.3], "Si101": [8.48, 3.08, 3.99], "Si102": [5.8, 3.42, 5.39], "Si103": [5.27, 7.3, 8.23], "Si104": [6.13, 5.0, 1.11], "Si105": [5.52, 7.63, 11.11], "Si106": [1.83, 0.02, 4.26], "Si107": [8.7, 2.83, 8.96], "Si108": [11.91, 5.7, 5.68], "Si109": [1.73, 1.4, 1.53], "Si110": [4.41, 2.76, 0.8]}}, "gap_in_hse06_ev": 5.71, "gap_in_r2scan_ev": 4.49, "levels": [{"charges": "0/−1", "above_valence_edge_in_hse06_ev": 5.07, "below_conduction_edge_in_hse06_ev": 0.64, "above_valence_edge_in_r2scan_ev": 4.16}, {"charges": "−1/−2", "above_valence_edge_in_hse06_ev": 5.75, "below_conduction_edge_in_hse06_ev": -0.04, "above_valence_edge_in_r2scan_ev": 4.88, "notes_on_hse06": ["Here it lies above the conduction edge, so charge −2 is at best metastable."]}, {"charges": "0/−2", "above_valence_edge_in_hse06_ev": 5.41, "below_conduction_edge_in_hse06_ev": 0.3, "above_valence_edge_in_r2scan_ev": 4.52}], "vertical_levels": [{"from_charge": "−1", "to_charge": "0", "above_valence_edge_in_hse06_ev": 3.88, "below_conduction_edge_in_hse06_ev": 1.84}, {"from_charge": "−2", "to_charge": "−1", "above_valence_edge_in_hse06_ev": 4.94, "below_conduction_edge_in_hse06_ev": 0.77}], "u_by_charge_in_hse06_ev": {"−1": 0.68}, "states_in_hse06": [{"charge": "0", "unpaired_electrons": 0, "lowest_of_the_charges_tried_at_fermi_levels": "below 5.07 eV", "unpaired_electrons_tried_in_either_method": [0], "starts": {"HSE06": 1, "r²SCAN": 2}, "largest_force_ev_per_angstrom": 0.039}, {"charge": "−1", "unpaired_electrons": 1, "carriers": "bound", "lowest_of_the_charges_tried_at_fermi_levels": "above 5.07 eV", "correction_included_in_hse06_ev": 0.12, "atoms_with_most_spin": [{"atom": "La15", "spin": 0.27, "bonds": "O at 2.26, O at 2.43, O at 2.48, O at 2.52, O at 2.62, O at 2.75, O at 2.92, O at 3.03 Å"}, {"atom": "La2", "spin": 0.19, "bonds": "O at 2.30, O at 2.43, O at 2.50, O at 2.58, O at 2.65, O at 2.83, O at 3.00, O at 3.15 Å"}, {"atom": "La10", "spin": 0.19, "bonds": "O at 2.27, O at 2.29, O at 2.38, O at 2.40, O at 2.59, O at 2.96 Å"}], "other_minima": [{"uncorrected_energy_over_this_in_hse06_ev": 0.26, "unpaired_electrons": 1}, {"uncorrected_energy_over_this_in_hse06_ev": 0.45, "unpaired_electrons": 1}, {"uncorrected_energy_over_this_in_hse06_ev": 0.52, "unpaired_electrons": 1}, {"uncorrected_energy_over_this_in_hse06_ev": 0.94, "unpaired_electrons": 1}], "unpaired_electrons_tried_in_either_method": [1], "starts": {"HSE06": 7, "r²SCAN": 15}, "largest_force_ev_per_angstrom": 0.017, "relaxed_positions_of_atoms_that_moved_over_0.15_angstrom": {"La10": [2.38, 8.3, 5.95], "La15": [5.54, 9.56, 6.29], "La18": [7.59, 0.49, 5.95], "O21": [11.75, 5.43, 4.09], "O23": [5.14, 6.27, 0.84], "O28": [6.06, 5.83, 8.2], "O30": [3.64, 8.47, 2.83], "O35": [9.32, 2.01, 4.95], "O39": [1.08, 8.45, 4.1], "O49": [8.64, 2.96, 2.52], "O52": [4.2, 7.54, 7.28], "O55": [9.82, 2.0, 8.2], "O56": [4.55, 10.87, 1.92], "O64": [0.84, 11.26, 5.1], "O67": [2.54, 0.41, 8.95], "O68": [9.49, 3.28, 10.47], "O70": [3.39, 10.63, 4.44], "O72": [5.8, 11.8, 6.24], "O79": [3.14, 10.32, 7.38], "O87": [4.68, 7.14, 9.93], "Si103": [5.31, 7.24, 8.39]}}, {"charge": "−2", "unpaired_electrons": 0, "carriers": "bound", "correction_included_in_hse06_ev": 0.45, "trapped_pairs": [{"what": "a pair of electrons", "mainly_on": [{"atom": "La2", "share": 0.24, "bonds": "O at 2.31, O at 2.47, O at 2.54, O at 2.58, O at 2.77, O at 3.00, O at 3.04 Å"}, {"atom": "La15", "share": 0.21, "bonds": "O at 2.30, O at 2.44, O at 2.45, O at 2.52, O at 2.68, O at 2.74, O at 3.04, O at 3.07 Å"}, {"atom": "La10", "share": 0.15, "bonds": "O at 2.29, O at 2.31, O at 2.34, O at 2.44, O at 2.59, O at 3.03 Å"}]}], "unpaired_electrons_tried_in_either_method": [0], "starts": {"HSE06": 1, "r²SCAN": 19}, "largest_force_ev_per_angstrom": 0.034, "relaxed_positions_of_atoms_that_moved_over_0.15_angstrom": {"La2": [5.22, 6.87, 3.9], "La6": [10.87, 9.98, 4.53], "La8": [7.88, 2.02, 0.71], "La10": [2.37, 8.24, 6.03], "La14": [8.82, 5.76, 10.66], "La15": [5.5, 9.51, 6.29], "La16": [11.21, 1.78, 6.3], "La18": [7.54, 0.43, 5.9], "O21": [11.73, 5.37, 4.1], "O23": [5.24, 6.3, 0.91], "O28": [6.05, 5.82, 8.19], "O30": [3.64, 8.52, 2.7], "O33": [7.83, 8.09, 3.05], "O35": [9.26, 2.08, 5.12], "O38": [5.38, 3.82, 1.74], "O39": [1.12, 8.46, 4.12], "O44": [10.49, 5.34, 6.62], "O47": [8.67, 4.61, 4.54], "O49": [8.74, 2.78, 2.59], "O52": [4.12, 7.49, 7.39], "O55": [9.87, 1.97, 8.32], "O56": [4.57, 10.91, 1.95], "O58": [3.16, 5.85, 3.77], "O61": [6.72, 4.56, 11.11], "O63": [8.09, 4.08, 8.46], "O64": [0.81, 11.28, 5.1], "O65": [8.24, 10.03, 4.99], "O68": [9.45, 3.32, 10.52], "O69": [7.16, 7.57, 11.0], "O70": [3.37, 10.63, 4.44], "O72": [5.75, 11.8, 6.19], "O79": [3.12, 10.31, 7.39], "O82": [0.87, 6.49, 6.14], "O86": [7.66, 5.4, 1.62], "O87": [4.69, 7.08, 9.99], "Si103": [5.29, 7.22, 8.44], "Si104": [6.26, 5.0, 0.99], "Si105": [5.56, 7.69, 11.26], "Si107": [8.79, 2.81, 9.13], "Si108": [11.79, 5.56, 5.71]}}]}